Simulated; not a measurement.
{"formula": "MgV2O2(BO3)", "space_group": "Pbam", "property": "band gap", "method": {"name": "HSE06, without phonons or spin–orbit coupling", "program": "dft", "known_error": "In our tests on seven magnetic oxides of Ti or V, HSE06's gap was 0.9 to 2.2 eV wider than the measured one."}, "notes": ["Whether the gap is direct is judged in the zone of the magnetic cell, which is twice as large as the crystal's primitive cell and folds its bands.", "HSE06 can hold up moments and open a false gap in a compound that is really a metal, as many with one d electron or a mixed valence are.", "The remaining notes are on the crystal's structure and ground state.", "r²SCAN+U can choose the wrong magnetic order, or give one to a crystal that really has none."], "caution": "The crystal's structure or ground state is in some doubt; see the notes after the results.", "values": {"band_gap_eV": 1.25, "gap_type": "indirect", "least_direct_gap_eV": 1.3, "sizes_of_the_largest_moments_within_atomic_spheres_μB": {"V": 2.14}}, "structure": {"cell": {"a": 9.303, "b": 12.415, "c": 3.015}, "sites": [["Mg", "4g", 0.0019, 0.2785, 0], ["V", "2a", 0, 0, 0], ["V", "2d", 0, 0.5, 0.5], ["V", "4h", 0.2434, 0.1128, 0.5], ["B", "4h", 0.2269, 0.858, 0.5], ["O", "4g", 0.1116, 0.1436, 0], ["O", "4g", 0.1128, 0.5783, 0], ["O", "4h", 0.1249, 0.3554, 0.5], ["O", "4h", 0.1487, 0.7634, 0.5], ["O", "4h", 0.1547, 0.9556, 0.5]], "relaxed_in": "r²SCAN+U (U = 1 eV on V)", "starting_structure": "a guess, made by putting other elements into another crystal's structure, and relaxing or resizing it with learned potentials"}, "ground_state": {"method": "r²SCAN+U", "program": "dft", "energy_above_hull_meV_per_atom": 0, "band_gap_eV": 0.33, "magnetic_order": "antiferromagnetic"}, "notes_on_the_results": {"notes": ["The remaining notes are on the crystal's structure and ground state.", "In its magnetic order, a distortion shifts atoms by up to 0.09 Å, which is averaged out in the structure that is given."]}, "run_times": {"this_property": ["HSE06 single point with band energies (72 atoms, 8 k-points, bands at 4 k-points, spin-polarised): 1.9 min on 32 vCPUs (AMD EPYC)."]}}